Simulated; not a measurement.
{"series": "In adatoms at steps of Ru", "what_changes": "the step", "about": "These values are gathered from the members' own records, and the series may have further members that aren't given here. A pair of members is compared in the methods that have both. The methods disagree on it if two put it in opposite orders, each by more than any stated margin, and it's otherwise too close to tell if one is within that margin. Signs are counted likewise. A percentage is null where the mean size is within the margin. Agreement between methods doesn't show that they're right.", "quantities": [{"quantity": "barrier for hopping along the step's foot, in eV", "methods_and_checks": ["Plane-wave PAW in the DFT code. Sites and paths were searched on a learned potential that was corrected to each member's first method, and were converged in every semilocal one, while any hybrid's values are single points. The steps lie only four to six rows apart, and wider terraces weren't tried. That, the slab's thinness and its k-mesh can each move a small value by a large part of itself. A barrier for hopping is the highest saddle on the lowest route that was found from the adatom's lowest site to a copy of it, less that site's energy. Against 5 measured barriers along steps, r²SCAN+rVV10's median error is 35% (0.27 eV), and against 10 measured Ehrlich–Schwoebel barriers it is 0.15 eV (120% of their mean size), with 0.68 eV the worst. PBEsol's are 39% and 136%, and RPBE's 30% and 98%. Always guessing the median measured value would err by 18% and 0.05 eV (44%), so both miss our marks. It was noticed afterwards that one measured descent probably counts from a trap at the step's brink. Counted so, r²SCAN+rVV10's median error falls to 0.10 eV (85%), which still misses. Real steps have kinks, at which descent can be easier."], "members": [{"member": "a B step (with a triangular microfacet) of Ru(0001)", "note": "Its own record lists a doubt.", "PBEsol": 0.327, "r²SCAN+rVV10": 0.309, "RPBE": 0.239}, {"member": "an A step (with a square microfacet) of Ru(0001)", "note": "Its own record lists a doubt.", "PBEsol": 0.402, "r²SCAN+rVV10": 0.406, "RPBE": 0.327}], "agreement": {"margin": 0.02, "all methods": {"on_each_member's_sign": {"agree": 2, "disagree": 0}, "on_each_pair's_order": {"agree": 1, "disagree": 0}}, "r²SCAN+rVV10 against PBEsol": {"on_each_member's_sign": {"agree": 2, "disagree": 0}, "on_each_pair's_order": {"agree": 1, "disagree": 0}, "mean_difference": -0.007, "mean_absolute_difference_as_percent_of_the_mean_size": 3.0, "mean_absolute_difference_in_changes_between_members_as_percent_of_their_mean_size": 29.3}, "RPBE against PBEsol": {"on_each_member's_sign": {"agree": 2, "disagree": 0}, "on_each_pair's_order": {"agree": 1, "disagree": 0}, "mean_difference": -0.0815, "mean_absolute_difference_as_percent_of_the_mean_size": 22.4, "mean_absolute_difference_in_changes_between_members_as_percent_of_their_mean_size": 17.3}}}, {"quantity": "Ehrlich–Schwoebel barrier, by a hop, in eV", "methods_and_checks": ["Plane-wave PAW in the DFT code. Sites and paths were searched on a learned potential that was corrected to each member's first method, and were converged in every semilocal one, while any hybrid's values are single points. The steps lie only four to six rows apart, and wider terraces weren't tried. That, the slab's thinness and its k-mesh can each move a small value by a large part of itself. An Ehrlich–Schwoebel barrier is the descent's saddle less that of the terrace's hop. Against 5 measured barriers along steps, r²SCAN+rVV10's median error is 35% (0.27 eV), and against 10 measured Ehrlich–Schwoebel barriers it is 0.15 eV (120% of their mean size), with 0.68 eV the worst. PBEsol's are 39% and 136%, and RPBE's 30% and 98%. Always guessing the median measured value would err by 18% and 0.05 eV (44%), so both miss our marks. It was noticed afterwards that one measured descent probably counts from a trap at the step's brink. Counted so, r²SCAN+rVV10's median error falls to 0.10 eV (85%), which still misses. Real steps have kinks, at which descent can be easier."], "members": [{"member": "a B step (with a triangular microfacet) of Ru(0001)", "note": "Its own record lists a doubt.", "PBEsol": 0.427, "r²SCAN+rVV10": 0.448, "RPBE": 0.342}, {"member": "an A step (with a square microfacet) of Ru(0001)", "note": "Its own record lists a doubt.", "PBEsol": 0.273, "r²SCAN+rVV10": 0.309, "RPBE": 0.209}], "agreement": {"margin": 0.02, "all methods": {"on_each_member's_sign": {"agree": 2, "disagree": 0}, "on_each_pair's_order": {"agree": 1, "disagree": 0}}, "r²SCAN+rVV10 against PBEsol": {"on_each_member's_sign": {"agree": 2, "disagree": 0}, "on_each_pair's_order": {"agree": 1, "disagree": 0}, "mean_difference": 0.0285, "mean_absolute_difference_as_percent_of_the_mean_size": 8.1, "mean_absolute_difference_in_changes_between_members_as_percent_of_their_mean_size": 9.7}, "RPBE against PBEsol": {"on_each_member's_sign": {"agree": 2, "disagree": 0}, "on_each_pair's_order": {"agree": 1, "disagree": 0}, "mean_difference": -0.0745, "mean_absolute_difference_as_percent_of_the_mean_size": 21.3, "mean_absolute_difference_in_changes_between_members_as_percent_of_their_mean_size": 13.6}}}, {"quantity": "energy at the step's foot, from the terrace, in eV", "methods_and_checks": ["Plane-wave PAW in the DFT code. Sites and paths were searched on a learned potential that was corrected to each member's first method, and were converged in every semilocal one, while any hybrid's values are single points. The steps lie only four to six rows apart, and wider terraces weren't tried. That, the slab's thinness and its k-mesh can each move a small value by a large part of itself. It is negative where the step's foot binds the adatom more strongly than the terrace does. It wasn't checked against measurements."], "members": [{"member": "a B step (with a triangular microfacet) of Ru(0001)", "note": "Its own record lists a doubt.", "PBEsol": -0.648, "r²SCAN+rVV10": -0.629, "RPBE": -0.439}, {"member": "an A step (with a square microfacet) of Ru(0001)", "note": "Its own record lists a doubt.", "PBEsol": -0.961, "r²SCAN+rVV10": -0.972, "RPBE": -0.738}], "agreement": {"margin": 0.02, "all methods": {"on_each_member's_sign": {"agree": 2, "disagree": 0}, "on_each_pair's_order": {"agree": 1, "disagree": 0}}, "r²SCAN+rVV10 against PBEsol": {"on_each_member's_sign": {"agree": 2, "disagree": 0}, "on_each_pair's_order": {"agree": 1, "disagree": 0}, "mean_difference": 0.004, "mean_absolute_difference_as_percent_of_the_mean_size": 1.9, "mean_absolute_difference_in_changes_between_members_as_percent_of_their_mean_size": 9.6}, "RPBE against PBEsol": {"on_each_member's_sign": {"agree": 2, "disagree": 0}, "on_each_pair's_order": {"agree": 1, "disagree": 0}, "mean_difference": 0.216, "mean_absolute_difference_as_percent_of_the_mean_size": 26.8, "mean_absolute_difference_in_changes_between_members_as_percent_of_their_mean_size": 4.5}}}, {"quantity": "adsorption energy at the step's foot, in eV", "methods_and_checks": ["Plane-wave PAW in the DFT code. Sites and paths were searched on a learned potential that was corrected to each member's first method, and were converged in every semilocal one, while any hybrid's values are single points. The steps lie only four to six rows apart, and wider terraces weren't tried. That, the slab's thinness and its k-mesh can each move a small value by a large part of itself. An adsorption energy is from the clean slab and the free atom, and is negative where the atom binds. Against 26 measured adsorption energies of metal atoms, nearly all on metals, r²SCAN+rVV10's median error is 26% (0.53 eV; always guessing the measured median gives 15%), and it binds too strongly in 21. That misses our mark of 10%."], "members": [{"member": "a B step (with a triangular microfacet) of Ru(0001)", "note": "Its own record lists a doubt.", "PBEsol": -4.168, "r²SCAN+rVV10": -4.167, "RPBE": -3.149}, {"member": "an A step (with a square microfacet) of Ru(0001)", "note": "Its own record lists a doubt.", "PBEsol": -4.463, "r²SCAN+rVV10": -4.486, "RPBE": -3.437}], "agreement": {"margin": 0.02, "all methods": {"on_each_member's_sign": {"agree": 2, "disagree": 0}, "on_each_pair's_order": {"agree": 1, "disagree": 0}}, "r²SCAN+rVV10 against PBEsol": {"on_each_member's_sign": {"agree": 2, "disagree": 0}, "on_each_pair's_order": {"agree": 1, "disagree": 0}, "mean_difference": -0.011, "mean_absolute_difference_as_percent_of_the_mean_size": 0.3, "mean_absolute_difference_in_changes_between_members_as_percent_of_their_mean_size": 8.1}, "RPBE against PBEsol": {"on_each_member's_sign": {"agree": 2, "disagree": 0}, "on_each_pair's_order": {"agree": 1, "disagree": 0}, "mean_difference": 1.02, "mean_absolute_difference_as_percent_of_the_mean_size": 23.7, "mean_absolute_difference_in_changes_between_members_as_percent_of_their_mean_size": 2.4}}}]}